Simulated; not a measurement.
{"property": "XPS core-level shifts at a defect", "host": "silicon", "formula": "Si", "space_group": "Fd-3m", "defect": "Al on a site of Si next to Ge on a site of Si", "symbol": "Al_Si–Ge_Si(-1)", "charge": -1, "series": ["Core-level shifts of Ge in silicon", "Core-level shifts of Al in silicon", "Core-level shifts of the host's atoms around a guest on a site of Si next to Ge on a site of Si in silicon"], "method": "Every value is calculated by DFT, and not measured, in the plane-wave PAW program VASP 6.6.1. The cell has 216 sites, on a lattice from r²SCAN in our DFT code, with one mean-value k-point, a cutoff of 410 eV, a finer grid for the density than usual and the PAW files Al_GW, Ge_d_GW and Si_GW. The start is the lowest state of this charge in an earlier search of many sites, shapes and spins, in r²SCAN and HSE06. Its relaxation is in the meta-GGA r²SCAN, as a closed shell. That state's bonds, charges and core levels are used to choose at most three atoms, within 5.5 Å of the defect. On that structure, r²SCAN, the screened hybrid HSE06 and the GGA PBEsol give each one's binding energy as the difference of two total energies (ΔSCF), without and with a whole core hole. Its electron leaves the cell, the valence electrons relax, and the atoms and the other core electrons are held. The hole has no spin, and there is no spin–orbit coupling. Such an energy holds a constant of the PAW file, so only its shift is given, from a reference in the same supercell. Our own code aligns each cell with the perfect one by its far atoms' core levels, and takes out the potential of a charged defect's images, as Kumagai and Oba's point charges (Phys. Rev. B 89, 195205) in the crystal's calculated static permittivity. The warm-ups start from neutral atoms' density, which in a charged cell draws a harmless warning from VASP's mixer (BRMIX).", "definitions": "A positive shift is to a higher binding energy. It's that between two peaks of one sample, with one Fermi level, in the limit of few defects. A defect that moves the Fermi level also moves all the peaks together, which isn't counted. A charged defect's own potential is counted, with no screening by free carriers or by a nearby defect of the other sign. The initial-state part is from the Kohn–Sham core level in the ground state, and the screening part is the rest, which is negative where the electrons screen the hole better than at the reference. The final state is the one that an SCF with a closed shell reached, and there are no satellites, widths or intensities. Few atoms lie beside a dilute defect, so a shift doesn't show that its peak could be seen. A small v is a vacancy.", "lab_check": "This method missed its lab check, whose mark was a mean miss of 25%. On 36 shifts of a host's atom with one or two known bonds changed, r²SCAN's mean miss was 0.63 eV, or 56% of the measured shifts' mean size (59% in HSE06 and 52% in PBEsol). Of the 34 that were measured at 0.3 eV or more, it gave 33 the right sign and 1 almost no shift, but it gave the smaller shift of Si–H in silicon the wrong sign. All are lines of O, C, Si, Ge or As, so no metal's line was checked, and none was measured at a lone defect in a bulk crystal. They are of the same bond at a surface, at an interface or in a film, where its strain, screening and charge differ. Our shift was too large in 13 of the 14 where our defect was charged (mostly O–H), and too small in 15 of the 22 where it was neutral. On 6 shifts between two forms of a guest, mostly in heavily doped or implanted samples, r²SCAN's mean miss was 2.55 eV (89%), with every sign right. Most of that miss is from two shifts in SiO₂ between forms of opposite charge, which it made about 2.5 times too large.", "known_error": "In our tests in r²SCAN, a cell about twice as large moved 35 shifts at 16 charged defects by a mean 0.02 eV (1.5% of their mean size) and at most 0.08, and 12 shifts at 6 neutral ones by a mean 0.04 eV (6%) and at most 0.15, at a deep defect in silicon. A cutoff of 600 eV with harder PAW files for the light elements moved 20 shifts by a mean 0.01 eV (0.7%). Like atoms' core levels in the perfect cells differ by up to 0.04 eV, and mostly by under 0.01, so a shift of under 0.1 eV means little. Searching 61 defects again, with three times the random moves, found a lower state at 7 of their 183 stable charges (4%).", "notes": ["With one k-point, atoms that should be alike beside a deep defect in silicon can differ in their places and shifts, and the most shifted of them is the one given. ", "In our tests on a few gas molecules, the frozen core of this PAW file for Al put two Al 2p shifts a mean 0.15 eV (12%) off all-electron ΔSCF's in PySCF.", "In our tests on a few gas molecules, the frozen core of this PAW file for Si made Si 2p shifts about 10% larger than all-electron ΔSCF's in PySCF with bonds to F or Cl, and about 20% with bonds to O."], "lines": [{"line": "Ge 2p", "atom": "Ge1", "which": "the defect's own Ge", "neighbours_in_r²SCAN": "3 Si at 2.38 Å and 1 Al at 2.43 Å", "against": "the line of Ge_Si(0) in the same crystal", "shift_eV": {"r²SCAN": -0.75, "HSE06": -0.76, "PBEsol": -0.69}, "agreement_between_methods": "The three methods agree on the sign. They span 0.07 eV, or 10% of their mean size.", "parts_in_r²SCAN_eV": {"initial_state": -0.72, "screening": -0.03}, "alignment_and_images_included_in_r²SCAN_eV": -0.22, "reference_sites_in_r²SCAN": [{"neighbours": "4 Si at 2.39 to 2.40 Å"}]}, {"line": "Al 2p", "atom": "Al2", "which": "the defect's own Al", "neighbours_in_r²SCAN": "3 Si at 2.41 Å and 1 Ge at 2.43 Å", "against": "the line of Al_Si(-1) in the same crystal", "shift_eV": {"r²SCAN": 0.06, "HSE06": 0.05, "PBEsol": 0.05}, "agreement_between_methods": "The three methods agree that it's within 0.1 eV of zero. They span 0.01 eV.", "parts_in_r²SCAN_eV": {"initial_state": 0.07, "screening": -0.01}, "alignment_and_images_included_in_r²SCAN_eV": -0.01, "reference_sites_in_r²SCAN": [{"neighbours": "4 Si at 2.41 to 2.42 Å"}]}, {"line": "Si 2p", "atom": "Si6", "which": "the Si whose bonds the defect changes most, or one of several such, which is on or near a site of its own, 2.4 Å from the nearest part of the defect", "neighbours_in_r²SCAN": "3 Si at 2.34 Å and 1 Al at 2.41 Å", "against": "the line of Si in the perfect crystal", "shift_eV": {"r²SCAN": -0.85, "HSE06": -0.86, "PBEsol": -0.78}, "agreement_between_methods": "The three methods agree on the sign. They span 0.08 eV, or 10% of their mean size.", "parts_in_r²SCAN_eV": {"initial_state": -0.86, "screening": 0.01}, "alignment_and_images_included_in_r²SCAN_eV": -0.22, "reference_sites_in_r²SCAN": [{"neighbours": "4 Si at 2.36 Å"}]}], "structure_in_r²SCAN": {"shape": "One Ge lies on a 4-fold site of Si, with 3 Si at 2.38 Å and 1 Al at 2.43 Å. One Al lies on a 4-fold site of Si, with 3 Si at 2.41 Å and 1 Ge at 2.43 Å. Those two atoms are 2.43 Å apart.", "largest_force_eV_per_Å": 0.03, "triplet_above_the_closed_shell_at_this_structure_and_k_point_eV": 1.03, "nearest_and_most_shifted_atoms": {"columns": "atom, x, y and z (Å from the defect's middle), and initial-state shift (eV; Al 2p, Ge 2p and Si 2p) from its own site in the perfect crystal, or for one of the defect's own atoms from its reference", "rows": ["Ge1 0.702 -0.705 -0.702 -0.72", "Al2 -0.702 0.705 0.702 +0.07", "Si3 2.073 -2.073 0.679 -0.29", "Si4 -0.679 -2.073 -2.073 -0.29", "Si5 2.072 0.679 -2.072 -0.29", "Si6 0.720 2.079 2.082 -0.86", "Si7 -2.082 2.079 -0.719 -0.86", "Si8 -2.079 -0.720 2.079 -0.84", "Si9 -3.414 0.662 3.415 -0.32", "Si10 -0.660 3.417 3.416 -0.32", "Si11 -3.416 3.417 0.660 -0.32", "Si12 0.677 -3.424 -3.423 -0.26", "Si13 3.423 -3.424 -0.677 -0.26", "Si14 3.422 -0.678 -3.422 -0.26", "Si15 0.683 -3.402 2.043 -0.25", "Si16 -2.043 -3.402 -0.683 -0.25", "Si17 -0.694 3.412 -2.056 -0.32", "Si18 2.058 0.694 3.413 -0.32"]}, "references": {"Al_Si(-1)": "One Al lies on a 4-fold site of Si, with 4 Si at 2.41 to 2.42 Å.", "Ge_Si(0)": "One Ge lies on a 4-fold site of Si, with 4 Si at 2.39 to 2.40 Å."}, "primitive_cell_Å": ["0.0000 2.7221 -2.7221", "-2.7221 -2.7221 0.0000", "0.0000 2.7221 2.7221"], "supercell_matrix": [[-3, -6, -3], [-3, 0, 3], [-3, 0, -3]], "nearest_image_Å": 16.3}, "run_times": ["r²SCAN relaxation in VASP, with core levels and a triplet's single point, 3 runs (216 atoms): 757 to 1,199 s each on 16 vCPUs (AMD EPYC, Intel Xeon).", "r²SCAN relaxation of the perfect cell in VASP, with core levels (216 atoms): 643 s on 16 vCPUs (AMD EPYC).", "r²SCAN single point in VASP, and its Bader charges in critic2 (216 atoms): 1,472 s on 16 vCPUs (AMD EPYC).", "r²SCAN single points without a core hole and with each, in VASP, from a semilocal warm-up, 4 runs (216 atoms): 648 to 3,097 s each on 16 vCPUs (Intel Xeon).", "HSE06 single point without a core hole, in VASP, from a semilocal warm-up, 4 runs (216 atoms): 1,165 to 2,161 s each on 16 vCPUs (AMD EPYC, Intel Xeon).", "HSE06 single point with a core hole, in VASP, from a semilocal warm-up, 6 runs (216 atoms): 999 to 2,283 s each on 16 vCPUs (AMD EPYC, Intel Xeon).", "PBEsol single points without a core hole and with each, in VASP, from a semilocal warm-up, 4 runs (216 atoms): 318 to 634 s each on 16 vCPUs (AMD EPYC, Intel Xeon).", "PBEsol single point without a core hole, in VASP, from a semilocal warm-up (216 atoms): 143 s on 16 vCPUs (Intel Xeon)."]}